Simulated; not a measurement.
{"formula": "SrAg2Au3", "space_group": "Cmcm", "property": "relaxed structure and formation energy", "method": {"name": "r²SCAN", "program": "dft", "known_error": "On alloys and other crystals with few anions or none in our tests, it missed measured formation enthalpies by 0.05 eV per atom and volumes by 1.5% on average. Its competing phases and elements may have used any of our builds. Put on one zero, their energies agreed within 0.13 meV per atom in nine of ten, but about one magnetic run in fifty ended in another state."}, "notes": ["A learned potential took the relaxation's first steps, and DFT finished it. No distortion of lower symmetry was looked for, except any that an order of spins or orbitals brings, so the crystal may be unstable against one.", "The values with spin–orbit coupling rest on a further run, with no atom moved. All the others leave it out.", "The hull is built from a list of measured and predicted phases of these elements, in the same method. Most of those were relaxed by a learned potential and then loosely by DFT, which in a few left the potential's cell as it was.", "In our tests the cohesive energies of 22 transition metals missed by 0.4 eV per atom on average, and a compound carries its elements' errors in proportion.", "The states at the Fermi level are averaged over about 0.1 eV.", "A label such as Au1 counts that element's sites, in the structure's order.", "The formation energy is relative to fcc Sr (ferromagnetic in r²SCAN, unlike the real metal; the moments lower that metal by about 8 meV per Sr atom), fcc Ag and fcc Au.", "Our list of phases has no other structure of this formula, so none was compared."], "values": {"formation_energy_eV_per_atom": -0.362, "energy_above_hull_meV_per_atom": 70, "cohesive_energy_eV_per_atom": 3.33, "band_gap_eV": 0.0, "states_at_fermi_level_per_eV_per_atom": 0.33, "unenhanced_sommerfeld_coefficient_mJ_per_K2_per_mol_of_atoms": 0.78, "density_g_per_cm3": 10.92, "volume_Å3_per_atom": 22.67, "magnetic_order": "none", "formation_energy_with_spin_orbit_eV_per_atom": -0.354, "band_gap_with_spin_orbit_eV": 0.0, "states_at_fermi_level_with_spin_orbit_per_eV_per_atom": 0.34, "dimensions_of_bonding": 3, "is_polar": false, "nearest_neighbours_Å": {"Ag–Ag": 2.73, "Ag–Au": 2.76, "Au–Au": 2.77, "Sr–Au": 3.27}, "neighbours": {"Sr": "9 Au at 3.27 to 3.48 Å and 4 Ag at 3.70 Å", "Ag": "2 Ag at 2.73 Å, 6 Au (2 at 2.76, 2 at 2.87 and 2 at 2.90 Å) and 2 Sr at 3.70 Å", "Au1": "4 Au (2 at 2.77 and 2 at 2.95 Å), 4 Ag at 2.87 Å and 3 Sr (1 at 3.27 and 2 at 3.48 Å)", "Au2": "4 Ag (2 at 2.76 and 2 at 2.90 Å), 3 Au (1 at 2.77 and 2 at 3.03 Å) and 3 Sr (1 at 3.28 and 2 at 3.37 Å)"}, "lowest_mixture_of_other_formulas": [{"formula": "Ag3Au", "space_group": "Pm-3m", "share_of_atoms": 0.444, "formation_energy_eV_per_atom": -0.059, "structure_is_from": "the Materials Project"}, {"formula": "SrAu2", "space_group": "Imma", "share_of_atoms": 0.444, "formation_energy_eV_per_atom": -0.793, "structure_is_from": "the Materials Project"}, {"formula": "SrAu5", "space_group": "P6/mmm", "share_of_atoms": 0.111, "formation_energy_eV_per_atom": -0.482, "structure_is_from": "the Materials Project"}], "energy_above_that_mixture_meV_per_atom": 70}, "structure": {"cell": {"a": 10.438, "b": 9.533, "c": 5.468}, "sites": [["Sr", "4c", 0, 0.2162, 0.25], ["Ag", "8e", 0.2639, 0, 0], ["Au", "4c", 0, 0.5588, 0.25], ["Au", "8g", 0.1885, 0.7627, 0.25]], "relaxed_in": "r²SCAN", "before_relaxation": {"source": "a calculated one from the Alexandria database", "space_group": "Cmcm", "cell": {"a": 10.449, "b": 9.717, "c": 5.505}, "sites": [["Sr", "4c", 0, 0.2178, 0.25], ["Ag", "8e", 0.26, 0, 0], ["Au", "4c", 0, 0.5562, 0.25], ["Au", "8g", 0.1866, 0.7626, 0.25]]}}, "notes_on_the_results": {"notes": ["No lower state came from starting with parallel spins."]}, "run_times": {"relaxation_and_ground_state": ["The learned potential PET-MAD, first guess at the structure, which DFT may not use (12 atoms): 15 s on 4 vCPUs (AMD EPYC).", "r²SCAN single point, 4 runs (12 atoms): from 20 s (120 k-points, light settings) to 33 s (120 k-points, spin-polarised, light settings) on 4 vCPUs (Intel Xeon), summing to 1.8 min.", "r²SCAN single point (12 atoms, 336 k-points): 20 s on 16 vCPUs (Intel Xeon).", "r²SCAN relaxation (12 atoms, 144 k-points, 5 steps): 21 s on 16 vCPUs (Intel Xeon).", "r²SCAN single point with band energies (12 atoms, 160 k-points, bands at 154 k-points): 18 s on 16 vCPUs (Intel Xeon).", "r²SCAN single point with density of states (12 atoms, 64 k-points, 512-point k-mesh for the density of states): 15 s on 16 vCPUs (Intel Xeon).", "r²SCAN+SOC single point with density of states (12 atoms, 64 k-points, 512-point k-mesh for the density of states): 83 s on 16 vCPUs (Intel Xeon).", "Together these used 50 vCPU-minutes."]}}